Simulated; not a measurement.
{"formula": "Tl5SbS6", "space_group": "C2/m", "property": "Bader charges", "method": {"name": "r²SCAN+rVV10, with Bader's analysis of the density", "program": "our DFT code", "known_error": "In our tests on over 100 crystals, our DFT code's and VASP's mean charges of an element differed by 0.01 e in the median, and by about 0.3 e at most, in perchlorates, where our DFT code's match a calculation with all the electrons."}, "notes": ["Sites are numbered by element in the order of the structure's list, and are given only where an element's atoms differ by 0.05 e or more.", "A Bader charge is not an oxidation state: in a salt it's usually smaller, and in an alloy it also counts how the atoms share the space.", "Our own script averages the atoms' charges, and gives any maximum of the density on a bond between two like atoms of a non-metal or metalloid to those atoms.", "The values leave out spin–orbit coupling."], "caution": "The crystal's structure or ground state is in some doubt; see the notes after the results.", "values": {"mean_charges_e": {"Tl": 0.76, "Sb": 1.28, "S": -0.85}, "charges_of_unlike_sites_e": {"Tl1": 0.6, "Tl2": 0.6, "Tl3": 1.0}, "mean_basin_volumes_Å3": {"Tl": 24.9, "Sb": 20.2, "S": 25.8}}, "structure": {"cell": {"a": 6.88, "b": 11.911, "c": 7.667, "beta": 107.52}, "sites": [["Tl", "2a", 0, 0, 0], ["Tl", "4g", 0, 0.3342, 0], ["Tl", "4h", 0, 0.1667, 0.5], ["Sb", "2d", 0, 0.5, 0.5], ["S", "4i", 0.2341, 0, 0.7072], ["S", "8j", 0.2367, 0.3323, 0.7087]], "relaxed_in": "r²SCAN+rVV10", "starting_structure": "a calculated one from the Alexandria database"}, "ground_state": {"method": "r²SCAN+rVV10", "program": "our DFT code", "energy_above_hull_meV_per_atom": 32, "magnetic_order": "none"}, "notes_on_the_results": {"notes": ["The remaining notes are on the crystal's structure and ground state.", "In r²SCAN+rVV10, a gap as narrow as this crystal's is often half the real one, or less."]}, "run_times": {"this_property": ["Our DFT code, r²SCAN+rVV10 single point with Bader charges (12 atoms, 160 k-points): 17 s on 16 vCPUs (Intel Xeon)."]}}